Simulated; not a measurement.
{"formula": "Na4SiSe4", "space_group": "Pnma", "property": "orbital make-up of the electronic states", "method": {"name": "r²SCAN+rVV10, with Löwdin's projections of the states", "program": "our DFT code", "known_error": "In our tests on 61 crystals, our DFT code and VASP agreed within 0.05 eV on a centre and 1 point on a share nine times in ten, but another choice of orbitals often changes a share by 10 to 60% of itself, and typically moves a centre by 0.1 eV, or by 0.3 for an early metal's d and 0.7 for a metal's p."}, "notes": ["Our DFT code projects the states on free atoms' orbitals, made orthogonal by Löwdin's method, and our own script averages over energy, so counts and shares are approximate.", "A shell's centre is the mean energy of the middle 80% of its filled states, over all its element's atoms, and its marks are the means around their 10% and 90% points. Its count includes its share of the bonds, so a formally empty shell has one too.", "Energies are from the valence-band top, and states are counted down to −17 eV. A shell may have gaps between its marks, so its centre is a mean and needn't be a level. Weight in a distant band can pull a mark far out, and the centre too.", "The shares of the highest filled and the lowest empty state are means over any states that are degenerate with them. Those within 0.3 eV can differ, since a flatter band nearby can outweigh that state.", "These states are calculated without spin–orbit coupling, which would split Se 4p.", "The remaining notes are on the crystal's structure and ground state.", "A real form can lie above another if it is made at high pressure or temperature. DFT can also misrank two forms, as r²SCAN puts rutile above anatase, and hcp Co above bcc.", "The gap in r²SCAN+rVV10 is typically 20 to 30% too narrow, by our tests."], "caution": "Some of these results are doubtful; see the notes after them.", "values": {"filled_shells": {"Si 3p": {"electrons_per_atom": 2.3, "centre_eV": null, "lower_mark_eV": null, "upper_mark_eV": -2.9}, "Se 4p": {"electrons_per_atom": 4.9, "centre_eV": -1.54, "lower_mark_eV": -3.9, "upper_mark_eV": -0.3}}, "shares_within_0.3_eV_of_the_valence_band_top_percent": {"Se 4p": 98, "the rest": 2}, "shares_within_0.3_eV_of_the_conduction_band_bottom_percent": {"Se 4p": 17, "the rest": 82}, "shares_of_the_highest_filled_state_percent": {"Se 4p": 98, "Si 3p": 1, "the rest": 1}, "shares_of_the_lowest_empty_state_percent": {"Se 4p": 11, "the rest": 89}}, "structure": {"cell": {"a": 14.129, "b": 9.091, "c": 7.121}, "sites": [["Na", "4a", 0, 0, 0], ["Na", "4c", 0.0477, 0.25, 0.5033], ["Na", "8d", 0.2342, 0.5518, 0.6397], ["Si", "4c", 0.3338, 0.25, 0.7251], ["Se", "4c", 0.1793, 0.25, 0.8239], ["Se", "4c", 0.3579, 0.25, 0.4087], ["Se", "8d", 0.0953, 0.5464, 0.3456]], "relaxed_in": "r²SCAN+rVV10", "starting_structure": "a measured one from the Crystallography Open Database"}, "ground_state": {"method": "r²SCAN+rVV10", "program": "our DFT code", "energy_above_hull_meV_per_atom": 14, "magnetic_order": "none"}, "notes_on_the_results": {"notes": ["Part of Si 3p lies far down, among the s bands, which pull its lower mark down to −11.9 eV, and can pull its centre too, which comes out at −5.57 eV, so neither is given as a value.", "The rest of the states lies in shells that aren't named, such as most elements' outer s, or in no orbital, as between the atoms. At the conduction-band bottom it is so large that the named shells are a poor description. Most metals' empty p shells aren't projected on, so their neighbours' counts and shares take in part of that weight.", "The remaining notes are on the crystal's structure and ground state.", "The crystal lies 14 meV per atom above another structure of this formula, one built by analogy with a form of Cs₄SiSe₄, in space group P-43n."]}, "run_times": {"this_property": ["Our DFT code, r²SCAN+rVV10 single point with density of states (36 atoms, 36 k-points, 192-point k-mesh for the density of states): 3.0 min on 16 vCPUs (AMD EPYC)."]}}